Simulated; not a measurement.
{"formula": "Sr5OS4", "space_group": "I4", "property": "spin–orbit splittings at the band edges", "method": {"name": "r²SCAN with spin–orbit coupling", "program": "dft", "known_error": "In our tests on 11 semiconductors with no atom heavier than tellurium, r²SCAN's split-off energies were typically 5% under the measured ones (in Carrier and Wei, arXiv:cond-mat/0403409), while its gaps are usually too narrow, and its spin splittings have had only one test against measurement (Sakano et al., arXiv:1205.3005)."}, "notes": ["The bands, and so the gap, were made self-consistent with spin–orbit coupling, with no atom moved.", "Coordinates of k are in the reciprocal axes of the conventional cell.", "The remaining notes are on the crystal's structure and ground state.", "The gap in r²SCAN+rVV10 is typically 20 to 30% too narrow, by our tests."], "values": {"r²SCAN_gap_without_the_coupling_eV": 3.06, "r²SCAN_gap_with_the_coupling_eV": 3.03, "valence_top_at": "Γ", "conduction_bottom_at": "zone-boundary point k = (0.5, 0.5, 0)", "valence_split_off_energy_eV": 0.095, "valence_spin_splitting_meV": 0, "valence_spin_splitting_coefficient_α_eV_Å": "under 0.05", "conduction_spin_splitting_meV": 0, "conduction_spin_splitting_coefficient_α_eV_Å": "under 0.05"}, "structure": {"cell": {"a": 9.22, "c": 5.959}, "sites": [["Sr", "2a", 0, 0, 0], ["Sr", "8c", 0.0906, 0.2784, 0.4559], ["O", "2a", 0, 0, 0.415], ["S", "8c", 0.0955, 0.2992, 0.9536]], "relaxed_in": "r²SCAN+rVV10", "starting_structure": "a calculated one from the Alexandria database"}, "ground_state": {"method": "r²SCAN+rVV10", "program": "dft", "energy_above_hull_meV_per_atom": 81, "magnetic_order": "none"}, "notes_on_the_results": {"notes": ["Without the coupling, the valence edge at Γ has three levels within 100 meV. With it, the second pair of levels there lies 42 meV lower than the first, and the third 154 meV lower. That fits one threefold level which the crystal field has split, with a split-off energy of 95 meV, though the levels' orbitals weren't examined.", "Without the coupling, the conduction edge isn't a threefold level that lies clear of the other bands, so it gets no split-off energy.", "Spins at the valence edge: the band's two branches lie within 1 meV of each other. Near Γ they have no splitting that is linear in k, or one with a coefficient under 0.05 eV Å. The fit gives about 0.009, which is too small to be resolved here.", "Spins at the conduction edge: the band's two branches lie within 1 meV of each other. Near the zone-boundary point k = (0.5, 0.5, 0) they have no splitting that is linear in k, or one with a coefficient under 0.05 eV Å. The fit gives about 0.013, which is too small to be resolved here."]}, "run_times": {"this_property": ["r²SCAN single point, 2 runs (10 atoms): 9 s (45 k-points) and 12 s (160 k-points) on 4 vCPUs (AMD EPYC).", "r²SCAN single point with band energies, 3 runs (10 atoms, 45 k-points): from 9 s (bands at 13 k-points) to 15 s (bands at 42 k-points) on 4 vCPUs (AMD EPYC), summing to 37 s.", "r²SCAN+SOC single point with band energies (10 atoms, 45 k-points, with a search for the band edges over many further k-points): 26 s on 16 vCPUs (AMD EPYC).", "Together these used 11 vCPU-minutes."]}}